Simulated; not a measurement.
{"formula": "Sr2LaUO6", "space_group": "P2_1/c", "property": "relaxed structure and formation energy", "method": {"name": "r²SCAN+U (U = 1 eV on uranium)", "program": "dft", "known_error": "On oxides and halides of Ce and uranium in our tests, it missed measured formation enthalpies by 0.04 eV per atom on average."}, "notes": ["A learned potential took the relaxation's first steps, and DFT finished it. No distortion of lower symmetry was looked for, except any that an order of spins or orbitals brings, so the crystal may be unstable against one.", "The values with spin–orbit coupling rest on a further run, with no atom moved and the spins started along c. All the others leave it out.", "The hull is built from a list of measured and predicted phases of these elements, in the same method. Most of those were relaxed by a learned potential and then loosely by DFT, which in a few left the potential's cell as it was.", "The energies of the metals with a U, and of O₂, F₂ and Cl₂, each have a shift that is fitted to measured formation enthalpies.", "A label such as O1 counts that element's sites, in the structure's order.", "Our list of phases has no other structure of this formula, so none was compared.", "The moments on uranium are the spins alone, without the orbital moment, which opposes the spin and is usually as large or larger. The real moments on uranium, and their order, may be quite different, or they may vanish.", "Uranium has no stable isotope, so this crystal is radioactive.", "The formation energy isn't corrected for spin–orbit coupling.", "In our tests on UO₂, CeO₂ and CeF₃, the gap in r²SCAN+U was about 1 to 3 eV too narrow (against the measured gaps in Chen and Kaltsoyannis, J. Phys. Chem. C 126, 11426, 2022; Lukens et al., Chemical Science, 2023; and Itoh et al., Journal of Luminescence, 2009).", "With spin–orbit coupling a gap in r²SCAN+U is usually too narrow, so it needn't be nearer the real one than the gap without.", "r²SCAN+U can choose the wrong magnetic order, or give one to a crystal that really has none."], "caution": "Some of these results are doubtful; see the notes after them.", "values": {"formation_energy_eV_per_atom": -3.535, "energy_above_hull_meV_per_atom": 0, "band_gap_eV": 2.66, "gap_is_direct": true, "least_direct_gap_eV": 2.66, "density_g_per_cm3": 6.58, "volume_Å3_per_atom": 16.36, "magnetic_order": "ferromagnetic", "kind_of_order_is_decided_in_this_method": false, "net_moment_μB_per_formula_unit": 1.0, "band_gap_with_spin_orbit_eV": 2.43, "dimensions_of_bonding": 3, "is_polar": false, "nearest_neighbours_Å": {"U–O": 2.14, "La–O": 2.39, "Sr–O": 2.5}, "neighbours": {"Sr": "8 O at 2.50 to 3.21 Å [1 more O at 3.69 Å]", "La": "6 O (2 at 2.39, 2 at 2.41 and 2 at 2.43 Å) [LaO₆ octahedron, angles 85 to 95°]", "U": "6 O (2 at 2.14 and 4 at 2.18 Å) [UO₆ octahedron]", "O1": "1 U at 2.18 Å, 1 La at 2.43 Å and 2 Sr at 2.50 and 2.60 Å", "O2": "1 U at 2.14 Å, 1 La at 2.39 Å and 3 Sr (1 at 2.51, 1 at 2.91 and 1 at 3.08 Å)", "O3": "1 U at 2.18 Å, 1 La at 2.41 Å and 3 Sr (1 at 2.51, 1 at 2.81 and 1 at 3.21 Å)"}, "shortest_distances_of_other_pairs_Å": {"Sr–La": 3.54, "Sr–U": 3.57}, "lowest_mixture_of_other_formulas": [{"formula": "Sr4U2O9", "space_group": "P2_1/c", "share_of_atoms": 0.5, "formation_energy_eV_per_atom": -3.45, "structure_is_from": "the Materials Project"}, {"formula": "La3UO7", "space_group": "Cmcm", "share_of_atoms": 0.367, "formation_energy_eV_per_atom": -3.819, "structure_is_from": "Alexandria"}, {"formula": "SrO", "space_group": "Fm-3m", "share_of_atoms": 0.133, "formation_energy_eV_per_atom": -3.05, "structure_is_from": "the Materials Project"}], "energy_above_that_mixture_meV_per_atom": -3}, "structure": {"cell": {"a": 6.043, "b": 6.24, "c": 10.571, "beta": 124.83}, "sites": [["Sr", "4e", 0.2609, 0.0486, 0.7469], ["La", "2a", 0, 0, 0], ["U", "2d", 0.5, 0, 0.5], ["O", "4e", 0.1504, 0.0544, 0.2658], ["O", "4e", 0.2672, 0.6851, 0.0555], ["O", "4e", 0.3859, 0.2152, 0.0692]], "relaxed_in": "r²SCAN+U (U = 1 eV on uranium)", "before_relaxation": {"source": "a calculated one from the Alexandria database", "space_group": "P2_1/c", "cell": {"a": 6.077, "b": 6.264, "c": 10.628, "beta": 124.79}, "sites": [["Sr", "4e", 0.2602, 0.0467, 0.747], ["La", "2a", 0, 0, 0], ["U", "2d", 0.5, 0, 0.5], ["O", "4e", 0.1529, 0.0524, 0.2657], ["O", "4e", 0.2669, 0.6859, 0.0545], ["O", "4e", 0.3832, 0.2153, 0.0674]]}}, "notes_on_the_results": {"notes": ["Another state ties with parallel spins, which are shown by convention.", "The lowest orders that were compared lie within 1 meV per magnetic atom of each other, so in this method the crystal would order only below about 10 K, if at all, unless other pairs of spins couple more strongly.", "Through its 8 O, Sr shares faces with 1 La and 1 U, edges with 4 Sr, 2 La and 2 U, and corners with 6 Sr, 1 La and 1 U. Through its 6 O, La shares faces with 2 Sr, edges with 4 Sr, and corners with 2 Sr and 6 U. Through its 6 O, U shares faces with 2 Sr, edges with 4 Sr, and corners with 2 Sr and 6 La.", "The formation energy is relative to fcc Sr (ferromagnetic in r²SCAN, unlike the real metal; the moments lower that metal by about 8 meV per Sr atom), double hcp La, uranium's fitted energy and O₂'s fitted energy.", "The relaxed crystal is itself among the listed phases, one from Alexandria.", "The magnetic order is undecided, since the lowest states are too close to rank with confidence.", "The gap depends on the order: in r²SCAN+U and on the same k-points, another state, with opposed spins and no net moment, has a gap that is 0.12 eV wider.", "Occupations of the f shells' natural orbitals, out of 1 for each spin, with U = 1 eV on uranium: U, majority 1.00, 0.24, 0.22 × 2, 0.08 × 2, 0.07 and minority 0.18, 0.17 × 2, 0.08 × 2, 0.07, 0.00. These 5f orbitals are found without spin–orbit coupling, which would mix them, so the real states are combinations of them.", "The electrons with a U may settle in several states, and this is the lowest that a search found in this cell.", "The band gap is direct, at the zone-boundary point k = (0.5, 0, 0). Both edges of the gap belong to the majority spin. The valence bands are as high at Γ, to within 0.01 eV. Here k is in the reciprocal axes of the conventional cell."]}, "run_times": {"relaxation_and_ground_state": ["The learned potential PET-OMat, first guess at the structure, which DFT may not use (20 atoms): 11 s on 4 vCPUs (Intel Xeon).", "r²SCAN+U single point, 10 runs (20 atoms): from 17 s (36 k-points, light settings) to 85 s (36 k-points, spin-polarised) on 4 vCPUs (Intel Xeon), summing to 9.6 min.", "r²SCAN+U single point, 10 runs (spin-polarised): from 13 s (20 atoms, 36 k-points, light settings) to 63 s (40 atoms, 18 k-points, light settings) on 16 vCPUs, summing to 5.2 min.", "r²SCAN+U search for the lowest filling of the orbitals, 2 runs (20 atoms, 8 k-points, spin-polarised, light settings): 30 s to 2.8 min each on 4 vCPUs (Intel Xeon).", "r²SCAN+U relaxation (20 atoms, 36 k-points, spin-polarised, 9 steps): 71 s on 16 vCPUs (AMD EPYC).", "r²SCAN+U single point with band energies, 3 runs (20 atoms, spin-polarised): from 26 s (24 k-points, bands at 16 k-points) to 87 s (108 k-points, bands at 91 k-points) on 16 vCPUs, summing to 2.4 min.", "r²SCAN+U+SOC single point with band energies, 2 runs (20 atoms, 24 k-points): 2.4 min (bands at 16 k-points) and 12 min (with a search for the band edges over many further k-points) on 16 vCPUs (Intel Xeon).", "Together these used 7.1 vCPU-hours."]}}